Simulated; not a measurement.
{"formula": "BiFeO4", "space_group": "Cmmm", "property": "band gap", "method": {"name": "HSE06, without phonons or spin–orbit coupling, but for the values that name the coupling", "program": "dft", "known_error": "In our tests on 44 magnetic insulators of 3d metals, HSE06 missed the measured gap, mostly an edge of absorption, by 0.7 eV on average, and was usually too wide."}, "notes": ["Whether the gap is direct is judged in the zone of the magnetic cell, which is twice as large as the crystal's primitive cell and folds its bands.", "HSE06 can hold up moments and open a false gap in a compound that is really a metal, as many with one d electron or a mixed valence are.", "That is with the moments along c, and is only an estimate, since a magnet's band edges may be other states in the two methods.", "The remaining notes are on the crystal's structure and ground state.", "r²SCAN+U can choose the wrong magnetic order, or give one to a crystal that really has none."], "structure": {"cell": {"a": 6.603, "b": 6.774, "c": 3.243}, "sites": [["Bi", "2a", 0, 0, 0], ["Fe", "2c", 0.5, 0, 0.5], ["O", "4g", 0.3143, 0, 0], ["O", "4j", 0, 0.203, 0.5]], "relaxed_in": "r²SCAN+U (U = 2.5 eV on Fe)", "starting_structure": "a calculated one from the Alexandria database"}, "values": {"band_gap_eV": 1.26, "gap_type": "direct", "least_direct_gap_eV": 1.26, "band_gap_with_spin_orbit_eV": 1.29, "sizes_of_the_largest_moments_within_atomic_spheres_μB": {"Fe": 4.05}}, "ground_state": {"method": "r²SCAN+U", "program": "dft", "energy_above_hull_meV_per_atom": 42, "band_gap_eV": 0.6, "band_gap_with_spin_orbit_eV": 0.62, "magnetic_order": "antiferromagnetic"}, "notes_on_the_results": {"notes": ["The gap with spin–orbit coupling is HSE06's, plus the 0.03 eV that the coupling adds to the gap in r²SCAN+U on this structure.", "The coupling changes the ground state's gap by at most a third, and on average narrows its direct gaps by under a third of the least one, so the bands are taken not to be inverted by it."]}, "run_times": {"this_property": ["HSE06 single point with band energies (12 atoms, 50 k-points, bands at 2 k-points, spin-polarised): 21 s on 16 vCPUs (AMD EPYC)."]}}